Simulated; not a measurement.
{"formula": "Y2CrCoSi2C", "space_group": "Cm", "property": "magnetocrystalline anisotropy and orbital moments", "method": {"name": "r²SCAN with spin–orbit coupling, in the projected form, by second variation, summed by tetrahedra, without the spins' canting", "program": "dft", "known_error": "On 20 ferromagnetic metals in our tests, given their measured structures and orders, it had the measured easy direction for 16 and the anisotropy constant within a factor of two for 10, but another order can reverse its sign. r²SCAN has no unique form for spins that can tilt. On 60 random magnets with small cells, in the DFT code but with smearing, older PAW data and coarser k-meshes, the spin–orbit part in its multicollinear form, which we trust less, differed from the projected form's by a median of 21%, and had the other sign for 6."}, "notes": ["The anisotropy is for 0 K, and includes the dipolar energy. We haven't tested the orbital moments against measurements.", "An element's sites are numbered as they come in the structure.", "The remaining notes are on the crystal's structure and ground state.", "r²SCAN puts the magnetic metals Cr, Fe and Co too low in energy beside many of their compounds, so one that has been made can seem unstable, most of all where that element is among its competing phases.", "r²SCAN can give a metal moments that are too large, or that the real one lacks, and can choose the wrong order."], "caution": "Some of these results are doubtful; see the notes after them.", "values": {"anisotropy_constant_MJ_per_m3": 0.058, "anisotropy_energy_meV_per_magnetic_atom": 0.04, "easy_axis": "[0.93 0 1]", "hard_axis": "[−0.06 0 1]", "direction_is_clear_of_the_k_point_error": false, "spin_magnetisation_T": 0.12, "orbital_moments_μB": {"spins along [0.93 0 1]": {"Cr": -0.006, "Co": 0.023}, "spins along b": {"Cr": -0.007, "Co": 0.019}}}, "structure": {"cell": {"a": 10.698, "b": 3.916, "c": 6.84, "beta": 129.31}, "sites": [["Y", "2a", 0, 0, 0], ["Y", "2a", 0.1237, 0, 0.5843], ["Cr", "2a", 0.3619, 0, 0.1993], ["Co", "2a", 0.7651, 0, 0.3838], ["Si", "2a", 0.4011, 0, 0.5829], ["Si", "2a", 0.7073, 0, 0.9909], ["C", "2a", 0.5626, 0, 0.2924]], "relaxed_in": "r²SCAN", "starting_structure": "a calculated one from the Open Quantum Materials Database"}, "ground_state": {"method": "r²SCAN", "program": "dft", "energy_above_hull_meV_per_atom": 11, "magnetic_order": "ferrimagnetic"}, "notes_on_the_results": {"notes": ["Spin–orbit coupling is added to the collinear state by second variation. In r²SCAN the spin moments within atomic spheres are Cr 1.25, Co −0.45, Si2 −0.04, C −0.11 μB. The magnetic atoms are taken to be those of Cr.", "The easiest direction comes out as [0.93 0 1]. Spins along b cost 0.0399 meV per magnetic atom more, and along [−0.06 0 1], the hardest, 0.2414. The barrier between the first two is K = 0.058 MJ/m³, to within about 0.030 from the k-points and how they are summed. K is too near its error, so which direction is easier isn't settled.", "In meV per magnetic atom, the energy along b less that along [0.93 0 1] is made of +0.0338 from spin–orbit coupling in second variation with smearing, +0.0104 from removing the smearing and −0.0044 from the dipolar fields between the atoms (without a sample's shape). Half the change in each element's spin–orbit energy is Y +0.0067, Cr −0.0454, Co +0.0710, Si −0.0009, C +0.0003. That splits what two elements cause together equally between them, and would add up to the first part if second order were exact.", "Orbital moments are means over a site's atoms, projected on orthogonalised (Löwdin) atomic orbitals, in second variation, and positive where parallel to the atom's spin.", "The anisotropy field 2|K|/M would be 1.26 T and the hardness 2.33, but no field, magnetic hardness or energy product is given as a value, since K's sign isn't settled.", "The dipolar part is summed over the spin density of the run without spin–orbit coupling. It leaves out each atom's field on itself, taking an atom to be all the points that lie nearest to it. With touching spheres as the atoms, it would be −0.011 meV per magnetic atom, in place of −0.004.", "In its projected form, r²SCAN sees the spin density only along the direction that is being tested, so a tilt of the spins away from that direction has no exchange field. Symmetry lets the spins cant when they lie along some of these directions. The projected form leaves out the energy of that canting, which can exceed the whole anisotropy, and reverse its sign.", "The finest k-mesh has 2,880 points. The directions' energies are summed on it by tetrahedra, which have no smearing but converge more slowly with the k-mesh. The density, the spin and orbital moments and the elements' shares have a Gaussian smearing of 0.1 eV. The PAW data and the cutoff, of 561 eV, are the defaults of the DFT code."]}, "run_times": {"this_property": ["r²SCAN single point (7 atoms, 360 k-points, spin-polarised): 51 s on 4 vCPUs (Intel Xeon).", "NumPy and SciPy, dipolar sum over the spin density: 4 s on 4 vCPUs (Intel Xeon).", "r²SCAN single point with force-theorem magnetic anisotropy, continued from the converged state (7 atoms, 360 k-points, 2,880-point k-mesh for the non-self-consistent bands, spin-polarised): 6.8 min on 4 vCPUs (Intel Xeon).", "Together these used 31 vCPU-minutes."]}}